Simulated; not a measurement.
{"formula": "Cd2OSe", "space_group": "Pnma", "property": "phonon spectrum", "method": {"name": "harmonic phonons by finite displacements in r²SCAN", "program": "The DFT code for the forces and phonopy 4.13 for the interpolation, with our own scripts for the force constants and sums", "known_error": "In our tests on crystals that r²SCAN makes metals without moments, the entropy at 298 K was typically 2% from the measured one and at worst 13% too low (13 crystals), the highest optical frequency at Γ, without any longitudinal shift, typically 4% and at worst 14% (14), and the zone's boundary wasn't tested."}, "notes": ["The force constants are from frozen waves at 8 distinct wavevectors, on a superlattice that is at least 7 Å across. The softest waves were calculated again with more k-points.", "The electrons are smeared by 0.15 eV, which weakens any anomaly that comes from the Fermi surface.", "The sums over the modes are given whether or not the crystal survives to each temperature, and leave out anharmonicity, thermal expansion and the electrons' part.", "The k-points can move a metal's low modes far: in our tests a denser mesh raised one by half in one metal, and made a large imaginary one real in another.", "An instability that the Fermi surface causes between the calculated wavevectors could be missed, as could a weak one to a uniform strain.", "The Debye temperature is that of a Debye spectrum with the same mean frequency, and can lie far from the usual one, which rests on the sound waves.", "Wavevectors q are in the reciprocal axes of the conventional cell."], "caution": "Some of these results are doubtful; see the notes after them.", "structure": {"cell": {"a": 6.108, "b": 3.805, "c": 13.996}, "sites": [["Cd", "4c", 0.1328, 0.25, 0.1899], ["Cd", "4c", 0.2915, 0.25, 0.9127], ["O", "4c", 0.2764, 0.25, 0.3299], ["Se", "4c", 0.2359, 0.25, 0.5706]], "relaxed_in": "r²SCAN", "starting_structure": "a calculated one from the Open Quantum Materials Database"}, "values": {"has_imaginary_modes": false, "highest_frequency_cm-1": 494, "optical_frequencies_at_gamma_cm-1": [23, 32, 36, 39, 44, 50, 54, 55, 58, 65, 73, 77, 84, 92, 92, 92, 100, 108, 113, 120, 127, 133, 133, 134, 138, 141, 145, 149, 160, 169, 182, 185, 188, 295, 297, 302, 304, 370, 375, 396, 407, 450, 452, 464, 489], "frequencies_at_zone_boundary_cm-1": {"q = (0, 0, 1/2)": [12, 12, 21, 21, 45, 45, 48, 48, 52, 52, 52, 52, 61, 61, 72, 72, 93, 93, 103, 103, 110, 110, 126, 126, 134, 134, 139, 139, 140, 140, 162, 162, 180, 180, 186, 186, 296, 296, 303, 303, 373, 373, 408, 408, 458, 458, 487, 487], "q = (1/2, 0, 0)": [22, 22, 36, 36, 38, 38, 44, 44, 51, 51, 58, 58, 65, 65, 71, 71, 84, 84, 99, 99, 117, 117, 133, 133, 134, 134, 140, 140, 146, 146, 162, 162, 177, 177, 192, 192, 298, 298, 301, 301, 388, 388, 405, 405, 456, 456, 472, 472], "q = (1/2, 1/2, 1/2)": [28, 28, 28, 28, 60, 60, 60, 60, 67, 67, 67, 67, 82, 82, 82, 82, 88, 88, 88, 88, 138, 138, 138, 138, 151, 151, 151, 151, 162, 162, 162, 162, 196, 196, 196, 196, 358, 358, 358, 358, 386, 386, 386, 386, 453, 453, 453, 453], "q = (1/2, 1/2, 0)": [29, 29, 29, 29, 58, 58, 58, 58, 70, 70, 70, 70, 81, 81, 81, 81, 86, 86, 86, 86, 138, 138, 138, 138, 150, 150, 150, 150, 163, 163, 163, 163, 196, 196, 196, 196, 358, 358, 358, 358, 386, 386, 386, 386, 453, 453, 453, 453], "q = (1/2, 0, 1/2)": [34, 34, 36, 36, 37, 37, 38, 38, 48, 48, 61, 61, 68, 68, 70, 70, 85, 85, 94, 94, 119, 119, 130, 130, 134, 134, 140, 140, 155, 155, 156, 156, 176, 176, 192, 192, 300, 300, 300, 300, 388, 388, 404, 404, 460, 460, 468, 468], "q = (0, 1/2, 0)": [49, 49, 53, 53, 53, 53, 64, 64, 65, 65, 74, 74, 79, 79, 85, 85, 94, 94, 95, 95, 121, 121, 122, 122, 143, 143, 153, 153, 154, 154, 168, 168, 195, 195, 200, 200, 361, 361, 368, 368, 377, 377, 395, 395, 450, 450, 455, 455], "q = (0, 1/2, 1/2)": [50, 50, 50, 50, 56, 56, 64, 64, 67, 67, 73, 73, 77, 77, 88, 88, 89, 89, 99, 99, 121, 121, 121, 121, 144, 144, 153, 153, 154, 154, 168, 168, 195, 195, 200, 200, 361, 361, 372, 372, 374, 374, 395, 395, 450, 450, 455, 455]}, "dispersion_cm-1": {"(ζ, 0, 0)": {"ζ = 0": [0, 0, 0, 23, 32, 36, 39, 44, 50, 54, 55, 58, 65, 73, 77, 85, 92, 92, 92, 100, 108, 113, 120, 127, 133, 133, 134, 138, 141, 145, 149, 160, 169, 182, 185, 188, 295, 297, 302, 304, 370, 375, 396, 407, 451, 452, 464, 489], "ζ = 1/4*": [12, 20, 29, 30, 35, 38, 39, 46, 46, 52, 54, 63, 63, 69, 70, 76, 79, 94, 103, 105, 109, 114, 124, 133, 134, 138, 139, 141, 146, 146, 152, 154, 174, 177, 186, 194, 296, 298, 301, 303, 376, 389, 396, 409, 453, 455, 464, 483], "ζ = 1/2": [22, 22, 36, 36, 38, 38, 44, 44, 51, 51, 58, 58, 65, 65, 71, 71, 84, 84, 99, 99, 117, 117, 133, 133, 134, 134, 140, 140, 146, 146, 162, 162, 177, 177, 192, 192, 298, 298, 301, 301, 388, 388, 405, 405, 456, 456, 472, 472]}, "(0, ζ, 0)": {"ζ = 0": [0, 0, 0, 23, 32, 36, 39, 44, 50, 54, 55, 58, 65, 73, 77, 85, 92, 92, 92, 100, 108, 113, 120, 127, 133, 133, 134, 138, 141, 145, 149, 160, 169, 182, 185, 188, 295, 297, 302, 304, 370, 375, 396, 407, 451, 452, 464, 489], "ζ = 1/4*": [27, 28, 37, 40, 44, 49, 50, 60, 66, 71, 72, 74, 82, 86, 86, 88, 94, 95, 100, 101, 112, 120, 124, 126, 130, 132, 148, 156, 156, 157, 167, 167, 170, 178, 179, 182, 329, 329, 336, 341, 371, 373, 394, 403, 447, 452, 460, 473], "ζ = 1/2": [49, 49, 53, 53, 53, 53, 64, 64, 65, 65, 74, 74, 79, 79, 85, 85, 94, 94, 95, 95, 121, 121, 122, 122, 143, 143, 153, 153, 154, 154, 168, 168, 195, 195, 200, 200, 361, 361, 368, 368, 377, 377, 395, 395, 450, 450, 455, 455]}, "(0, 0, ζ)": {"ζ = 0": [0, 0, 0, 23, 32, 36, 39, 44, 50, 54, 55, 58, 65, 73, 77, 85, 92, 92, 92, 100, 108, 113, 120, 127, 133, 133, 134, 138, 141, 145, 149, 160, 169, 182, 185, 188, 295, 297, 302, 304, 370, 375, 396, 407, 451, 452, 464, 489], "ζ = 1/4*": [6, 10, 19, 23, 30, 41, 42, 50, 50, 53, 54, 55, 65, 67, 74, 75, 92, 92, 100, 104, 106, 113, 123, 127, 133, 134, 134, 139, 141, 144, 157, 161, 172, 182, 185, 188, 295, 297, 302, 304, 371, 374, 403, 407, 452, 461, 465, 494], "ζ = 1/2": [12, 12, 21, 21, 45, 45, 48, 48, 52, 52, 52, 52, 61, 61, 72, 72, 93, 93, 103, 103, 110, 110, 126, 126, 134, 134, 139, 139, 140, 140, 162, 162, 180, 180, 186, 186, 296, 296, 303, 303, 373, 373, 408, 408, 458, 458, 487, 487]}}, "density_of_states": {"bin_width_cm-1": 25, "percent_of_modes": [2, 10, 14, 12, 6, 12, 11, 7, 0, 0, 0, 1, 3, 2, 4, 5, 2, 0, 7, 1]}, "mean_frequency_cm-1": 176, "mean_frequency_by_element_cm-1": {"Cd": 103, "O": 373, "Se": 125}, "debye_temperature_of_the_mean_frequency_K": 338, "widest_gap_cm-1": 95, "branch_groups": [{"branches": 36, "range_cm-1": [0, 200], "kinetic_energy_percent": {"Cd": 65, "Se": 33}}, {"branches": 8, "range_cm-1": [295, 410], "kinetic_energy_percent": {"O": 93}}, {"branches": 4, "range_cm-1": [446, 494], "kinetic_energy_percent": {"O": 94}}], "zero_point_energy_meV_per_atom": 32.7, "vibrational_free_energy_meV_per_atom": {"50 K": 31, "100 K": 25, "200 K": 1, "298 K": -33, "600 K": -181, "1000 K": -435}, "vibrational_entropy_J_per_K_mol_atoms": {"50 K": 7.2, "100 K": 16.2, "200 K": 29.2, "298 K": 38.0, "600 K": 54.6, "1000 K": 67.1}, "isochoric_heat_capacity_J_per_K_mol_atoms": {"50 K": 9.9, "100 K": 16.0, "200 K": 21.0, "298 K": 22.9, "600 K": 24.4, "1000 K": 24.7}, "isochoric_specific_heat_at_298_K_J_per_g_K": 0.286, "mean_on_site_force_constant_N_per_m": {"Cd": 102, "O": 139, "Se": 87}, "rms_displacement_along_one_axis_at_298_K_Å": null, "rms_displacement_along_one_axis_at_0_K_Å": null, "rms_displacement_by_axis_at_298_K_Å": null}, "ground_state": {"method": "r²SCAN", "program": "dft", "energy_above_hull_meV_per_atom": 115, "magnetic_order": "none"}, "notes_on_the_results": {"notes": ["No mode is imaginary at the wavevectors that were calculated. Between them the interpolation dips to 14i cm⁻¹ in a few modes, which is probably its own error. Calculated directly at q = (1/2, 1/4, 0), where it gave 14i, the lowest mode is 22 cm⁻¹.", "The zone's boundary is listed only where a wave doubles the cell. The softest mode there has 70% of its kinetic energy on Cd and 25% on Se, and moves the atoms mostly along b.", "The displacements are unsettled and may be far off, and the sums at 50 to 200 K are less sure than the rest, since they rest on the longest waves, which the interpolation makes too soft.", "It's calculated as a metal, without LO–TO splitting, so if the real crystal has a gap, the top of each band of modes may be too low.", "The dispersion's lines are in the reciprocal axes of the conventional cell, and run from Γ up to the wave that doubles the primitive cell. A point with * is interpolated, which is least sure for the lowest branches, and can make a real mode imaginary. On a superlattice under 10 Å across, a low mode with * can be off by half or more, as one was in our test of HfVGe. Here the interpolation may well make the lowest modes too soft.", "The remaining notes are on the crystal's structure and ground state.", "Another structure of this formula, one from Alexandria in space group I-42d, lies 31 meV per atom below the crystal.", "The ground state's bands, in r²SCAN, touch or overlap only slightly, and that functional can close a real gap."]}, "run_times": {"this_property": ["r²SCAN single point (16 atoms, 128 k-points): 96 s on 4 vCPUs (Intel Xeon).", "r²SCAN single point, 89 runs: from 18 s (16 atoms, 128 k-points) to 6.2 min (64 atoms, 32 k-points) on 16 vCPUs, summing to 2.1 h.", "phonopy, phonon spectrum and thermal properties from given force constants (16 atoms): 4 s on 4 vCPUs (AMD EPYC).", "phonopy, phonon density of states from given force constants (16 atoms): 3 s on 4 vCPUs (AMD EPYC).", "phonopy, phonon dispersion from given force constants (16 atoms): 2 s on 4 vCPUs (AMD EPYC).", "Together these used 34 vCPU-hours."]}}